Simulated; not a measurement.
{"formula": "Sc6ZnSb2", "space_group": "P-62m", "property": "Bader charges", "method": {"name": "r²SCAN, with Bader's analysis of the density", "program": "our DFT code", "known_error": "In our tests on over 100 crystals, our DFT code's and VASP's mean charges of an element differed by 0.01 e in the median, and by about 0.3 e at most, in perchlorates, where our DFT code's match a calculation with all the electrons."}, "notes": ["A Bader charge is not an oxidation state: in a salt it's usually smaller, and in an alloy it also counts how the atoms share the space.", "Our own script averages the atoms' charges, and gives any maximum of the density on a bond between two like atoms of a non-metal or metalloid to those atoms.", "Electrons between the atoms, as in an electride, count as an atom's unless the density has a maximum there.", "The values leave out spin–orbit coupling.", "The remaining notes are on the crystal's structure and ground state.", "r²SCAN can give a metal moments that are too large, or that the real one lacks, and can choose the wrong order."], "structure": {"cell": {"a": 7.624, "c": 4.086}, "sites": [["Sc", "3f", 0.4059, 0, 0], ["Sc", "3g", 0.7598, 0, 0.5], ["Zn", "1a", 0, 0, 0], ["Sb", "2d", "1/3", "2/3", 0.5]], "relaxed_in": "r²SCAN", "starting_structure": "a calculated one from the Alexandria database"}, "values": {"mean_charges_e": {"Sc": 1.23, "Zn": -2.83, "Sb": -2.29}, "mean_basin_volumes_Å3": {"Sc": 14.8, "Zn": 35.2, "Sb": 40.9}}, "ground_state": {"method": "r²SCAN", "program": "our DFT code", "energy_above_hull_meV_per_atom": 22, "magnetic_order": "ferromagnetic"}, "run_times": {"this_property": ["Our DFT code, r²SCAN single point with Bader charges (9 atoms, 576 k-points, spin-polarised): 2.9 min on 4 vCPUs (AMD EPYC)."]}}